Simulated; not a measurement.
{"formula": "Sc3PtCu2In3", "space_group": "P-62m", "property": "plasma frequency and Fermi velocity", "method": {"name": "r²SCAN", "program": "The DFT code and BoltzTraP2 26.3.1", "known_error": "In our tests on 28 metals, its plasma frequencies missed the measured ones by 13% in the median and were mostly too high, most of all in the magnets Fe and FeSn, at 1.7 and 2.6 times the measured."}, "notes": ["BoltzTraP2 interpolated the bands from 120 irreducible k-points. The sums over the Fermi surface are at 300 K, without spin–orbit coupling. The plasma frequency is Drude's, unscreened. All electrons are taken to have one mean free path λ, which isn't calculated. Correlations that make electrons heavier are left out."], "values": {"plasma_frequency_eV": 3.4, "rms_fermi_velocity_1e5_m_per_s": 4.09, "resistivity_times_mean_free_path_1e-16_ohm_m2": 18.0, "lowest_plasma_frequency_eV": 2.31, "highest_plasma_frequency_eV": 4.91, "resistivity_times_mean_free_path_along_best_axis_1e-16_ohm_m2": 8.95, "resistivity_times_mean_free_path_along_worst_axis_1e-16_ohm_m2": 36.6}, "structure": {"cell": {"a": 7.349, "c": 3.659}, "sites": [["Sc", "3f", 0.3951, 0, 0], ["Pt", "1a", 0, 0, 0], ["Cu", "2d", "1/3", "2/3", 0.5], ["In", "3g", 0.7225, 0, 0.5]], "relaxed_in": "r²SCAN", "starting_structure": "a calculated one from the Open Quantum Materials Database"}, "ground_state": {"method": "r²SCAN", "program": "dft", "energy_above_hull_meV_per_atom": 60, "magnetic_order": "none"}, "notes_on_the_results": {"notes": ["The plasma frequency is 2.31 eV in the ab plane and 4.91 along c, with a root mean square of 3.40. On their own k-mesh, these sums have 0.50 states per eV and atom at the Fermi level.", "The resistivity times λ is 36.6 × 10⁻¹⁶ Ω m² in the ab plane and 8.95 along c, with a harmonic mean of 18.0."]}, "run_times": {"this_property": ["r²SCAN single point with band energies, 2 runs (9 atoms, 297 k-points): 26 s (bands at 56 k-points) and 37 s (bands at 120 k-points) on 4 vCPUs (AMD EPYC).", "r²SCAN single point with band energies (9 atoms, 297 k-points, bands at 320 k-points): 25 s on 16 vCPUs (AMD EPYC).", "BoltzTraP2, band interpolation and Boltzmann transport, 2 runs (9 atoms): 5 s (5 bands, 56 irreducible k-points) and 5 s (6 bands, 120 irreducible k-points) on 4 vCPUs (AMD EPYC).", "Together these used 12 vCPU-minutes."]}}